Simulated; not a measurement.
{"formula": "K2CaMgAs2", "space_group": "P-4m2", "property": "band gap", "method": {"name": "HSE06, without phonons or spin–orbit coupling, but for the values that name the coupling", "program": "dft", "known_error": "In our tests on 150 semiconductors to which it gave 1 to 4 eV, HSE06 missed the measured gap by 0.3 eV on average, and was up to about 1 eV too narrow in ionic ones."}, "notes": ["HSE06's band edges were sought on its k-mesh, at points where the ground state's bands lie at or near their edges, and where its own levels pointed to a narrower gap. So a place that symmetry doesn't fix is usually taken from those bands, and is only rough.", "Coordinates of k are in the reciprocal axes of the conventional cell."], "values": {"band_gap_eV": 1.95, "gap_type": "indirect", "valence_top_at": "near k = (0.2, 0.2, 0)", "conduction_bottom_at": "Γ", "least_direct_gap_eV": 2.03, "least_direct_gap_at": "Γ", "band_gap_with_spin_orbit_eV": 1.91}, "structure": {"cell": {"a": 4.778, "c": 7.714}, "sites": [["K", "2g", 0, 0.5, 0.3661], ["Ca", "1a", 0, 0, 0], ["Mg", "1b", 0.5, 0.5, 0], ["As", "2g", 0, 0.5, 0.8021]], "relaxed_in": "r²SCAN+rVV10", "starting_structure": "a calculated one from the Open Quantum Materials Database"}, "ground_state": {"method": "r²SCAN+rVV10", "program": "dft", "energy_above_hull_meV_per_atom": 15, "band_gap_eV": 1.73, "magnetic_order": "none"}, "notes_on_the_results": {"notes": ["The gap with spin–orbit coupling is HSE06's, less the 0.04 eV that the coupling takes from the gap in r²SCAN on this structure."]}, "run_times": {"this_property": ["HSE06 single point with band energies (6 atoms, 75 k-points, bands at 7 k-points): 12 s on 16 vCPUs (AMD EPYC).", "r²SCAN single point, 2 runs (6 atoms): 6 s (75 k-points) and 18 s (216 k-points) on 4 vCPUs (Intel Xeon).", "r²SCAN single point with band energies, 3 runs (6 atoms, 75 k-points): from 11 s (bands at 12 k-points) to 25 s (bands at 59 k-points) on 4 vCPUs (Intel Xeon), summing to 57 s.", "r²SCAN+SOC single point with band energies (6 atoms, 75 k-points, with a search for the band edges over many further k-points): 31 s on 16 vCPUs (Intel Xeon).", "Together these used 17 vCPU-minutes.", "Of these, the runs added for a study of the band edges with spin–orbit coupling (methods run: r²SCAN, r²SCAN+SOC) used 14 vCPU-minutes.", "A calculation may also rest on runs that weren't added for it."]}}